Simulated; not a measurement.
{"fragment": "I", "formula": "I", "covered_by": "CO*, 10 in the cell, or 9.8 a nm²", "face": "Ru(0001)", "about": "Part of a network of reactions for the thermal atomic layer deposition of Ru on itself. The slab was cut from the crystal at rev-vdW-DF2's lattice (a = 2.711, c = 4.276 Å), and is 6.4 Å thick, with its lowest 50% of atoms held. In rev-vdW-DF2's tests of this slab with Cl, CO and an adatom, a finer k-mesh than the energies' moved an energy of adsorption by up to 0.01 eV (0.5%), a wider cell (where the site was the same) by 0.01 eV (0.6%), and more held layers by 0.07 eV (3.3%), where the percentages are of those energies' mean size.", "method": "Plane-wave PAW DFT in our DFT code. rev-vdW-DF2 made the structures and vibrations, from starts that learned potentials proposed, and r²SCAN+rVV10, optB88-vdW and RPBE are single points on those structures. optB88-vdW is close kin to rev-vdW-DF2, so their agreement shows little. RPBE has no dispersion, so it binds large fragments too weakly, to the slab and to each other. A star marks what is adsorbed. Energies are electronic, with no zero-point energy unless they say so. PET-MAD ran with D3 dispersion. The slab is Ru64, with its lowest 32 atoms held, in a cell of 1.02 nm² by 22.5 Å, with a dipole correction. Its k-mesh is 2×2 shifted for structures and 3×3 shifted for energies, which are extrapolated from a Gaussian smearing of 0.2 eV. Each energy had a search for lower electronic states. rev-vdW-DF2's also tested for a magnet, and the other methods have spin only where it found one. In a bond or a structure the slab's atoms are marked (s) and the layer's (l), and z is from the slab's highest atom under the layer alone. Atoms count as bonded within 1.22 times the sum of their covalent radii plus 0.1 Å, and hollows of different stacking aren't told apart. Wavenumbers are with the slab held still, so by the reduced mass the stretch of a bond to one of its atoms is too low, by up to about half where that atom is much the lighter. The layer is held still too, so the stretch of a heavy atom's bond to one of its light atoms can be several times too low. The layer's copies are spectators, and whatever the equation names is added to them. Every structure has that same count, which stay whole on the slab but are arranged anew, and its energy is taken against the layer alone, as its own search arranged it, which needn't be the lowest way. What is added can squeeze the spectators into the rest of a small cell, which can cost more than on a wide face at this coverage. Only a metal atom that is added, bare or in a complex, may bond to spectators, and not if one of its ligands is their like. Any other bond to one counts as another species, and so as another step. Whether such a layer would form, or last at a process's temperature, isn't tested here.", "the_layer_alone_in_rev-vdW-DF2": {"copies_by_their_bonds": {"C to 3 Ru": 7, "C to 1 Ru": 3}}, "known_errors": ["Against 9 binding energies of H, O and small molecules on Ru, Rh and Ir, derived from measurements, the mean absolute error was 0.33 eV (29% of the mean size) in rev-vdW-DF2, 0.49 (43%) in r²SCAN+rVV10, 0.33 (29%) in optB88-vdW and 0.29 (25%) in RPBE. In rev-vdW-DF2, all of them were too strong. RPBE's error is mostly that of NH₃ and two alkanes, which it binds too weakly or not at all. In rev-vdW-DF2, 7 differences between them of over 0.2 eV (0.61 on average) were 25% off, and 100% had the right sign. So rev-vdW-DF2 missed our pass mark (0.2 eV and 25%, with differences under 50% off and 85% right in sign). Trends between faces are barely tested. No measured case had a halogen, a precursor or a large ligand, or was on Mo or a compound.", "That check is of clean faces. Among spectators only two values were checked, water's binding among O on Ru and CO's barrier to burning among O on Rh (with 0.44 of a layer, against the measured 0.5), and the mean absolute error was 0.18 eV (20% of the mean size) in rev-vdW-DF2, 0.33 (37%) in r²SCAN+rVV10, 0.18 (21%) in optB88-vdW and 0.27 (30%) in RPBE. These are too few for a pass.", "A lower arrangement may exist. A fragment that is no step's reactant has seldom had such a start.", "Of 161 random states and tops on covered faces, a search twice as long from another seed found one lower by over 0.1 eV for 29 (18%), by 1.12 eV at most, and only a higher one for 25. It found one for 1 of the 2 that had none.", "In 14 random cases with no spin in the narrower cells, VASP's r²SCAN+rVV10 gave the saddles' heights over their two ends within 0.008 eV of this program's on average (1.0% of their mean size), and 0.04 eV at worst."], "search": "The learned potential PET-MAD relaxed 72 starts, and then 32 changes to the lowest. Some were set aside, as it bonded to a spectator (1 start). Another learned potential relaxed the lowest again. DFT relaxed 5 of the proposed structures.", "reaction": "I(g) → I*", "its_energy_eV": {"covered": {"rev-vdW-DF2": -2.94, "r²SCAN+rVV10": -3.13, "optB88-vdW": -2.86, "RPBE": -1.75, "range": "1.38 eV, 52% of their mean size (0.27 eV without RPBE)", "signs": "agree"}, "clean": {"rev-vdW-DF2": -3.7, "r²SCAN+rVV10": -3.9, "optB88-vdW": -3.61, "RPBE": -2.98}}, "rise_from_the_clean_face_eV": {"rev-vdW-DF2": 0.76, "r²SCAN+rVV10": 0.77, "optB88-vdW": 0.75, "RPBE": 1.23, "range": "0.48 eV, 55% of their mean size (0.02 eV without RPBE)", "signs": "agree"}, "in_rev-vdW-DF2": {"bonded": "I to 3 Ru", "bonded_on_the_clean_face": "I to 3 Ru", "bonds_to_the_slab_Å": {"I1–Ru(s)": [2.68, 2.73, 2.73]}, "bader_charge_e": 0.04, "work_function_eV": {"the_layer_alone": 6.91, "with_it": 6.53}, "wavenumbers_cm-1": "95 102 138", "to_the_nearest_spectators_Å": ["I1–C(l) 3.21", "I1–C(l) 3.22", "I1–C(l) 3.30"], "structure_Å": "I1 0.00 0.00 2.11; Ru(s) -1.44 -0.73 -0.09; Ru(s) -0.08 1.61 -0.09; Ru(s) 1.29 -0.74 -0.12; C(l) 2.72 1.69 1.83; C(l) -0.11 -3.20 1.83; C(l) -2.85 1.65 1.84"}, "run_times": ["a search for a fragment's layers with the learned potential PET-MAD (104 atoms): 2,716 s on 16 vCPUs (AMD EPYC).", "anneals by molecular dynamics, and relaxations with a learned potential, and not DFT (84 atoms): 67 s on one shared H100.", "relaxations with a learned potential, and not DFT, 2 runs (84 to 85 atoms): 2 s each on one shared H100.", "rev-vdW-DF2 relaxation of a slab in our DFT code, 9 runs (84 to 85 atoms): 60 to 298 s each on 16 vCPUs (AMD EPYC, Intel Xeon).", "rev-vdW-DF2 single point on a slab in our DFT code, with a search for lower electronic states, 3 runs (84 to 85 atoms): 22 to 300 s each on 16 vCPUs (AMD EPYC).", "a search for a fragment's poses with the learned potential PET-MAD (65 atoms): 50 s on 16 vCPUs (AMD EPYC).", "a search for a fragment's poses among spectators with the learned potential PET-MAD (85 atoms): 400 s on 16 vCPUs (AMD EPYC).", "r²SCAN+rVV10 single point on a slab in our DFT code, with a search for lower electronic states, 2 runs (84 to 85 atoms): 137 to 139 s each on 16 vCPUs (AMD EPYC).", "optB88-vdW single point on a slab in our DFT code, with a search for lower electronic states, 2 runs (84 to 85 atoms): 42 to 64 s each on 16 vCPUs (AMD EPYC).", "RPBE single point on a slab in our DFT code, with a search for lower electronic states, 2 runs (84 to 85 atoms): 32 to 37 s each on 16 vCPUs (AMD EPYC).", "rev-vdW-DF2 force constants of an adsorbate by finite differences in our DFT code (85 atoms): 188 s on 16 vCPUs (Intel Xeon)."]}